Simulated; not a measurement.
{"formula": "InAl7N8", "space_group": "Cm", "property": "core-level binding energy in X-ray photoemission", "of": {"line": "Al 2p3/2"}, "method": {"name": "HSE06 without the valence electrons' spin–orbit coupling, with a core electron taken out of one atom in a supercell of 64 atoms, and the valence electrons relaxed (ΔSCF)", "program": "dft", "known_error": "In our tests without moments, this calculation in HSE06 missed 25 measured lines of B to Ti by 0.45 eV on average, mostly on the low side."}, "notes": ["The hole leaves the supercell charged. The DFT code adds 0.52 eV for its periodic images, with the electrons' permittivity of 4.4 to 4.6 that it gives in r²SCAN.", "Counted from the valence band's top, an energy tells as much of that top as of the atom's charge, and a spectrum that is counted from the Fermi level would lie higher.", "The sites of Al are numbered as the structure lists them, and a value without a site is the mean over its atoms.", "The energies are the calculation's own, with no measured line to set their scale. In the supercell, the DFT code's search for a lower state of the electrons was off. Satellites, vibrations and surfaces are left out.", "The remaining notes are on the crystal's structure and ground state.", "The gap in r²SCAN is typically 20 to 30% too narrow, by our tests."], "structure": {"cell": {"a": 10.17, "b": 6.314, "c": 7.463, "beta": 132.77}, "sites": [["In", "2a", 0, 0, 0], ["Al", "2a", 0.0872, 0, 0.6678], ["Al", "2a", 0.5007, 0, 0.0077], ["Al", "2a", 0.5767, 0, 0.6676], ["Al", "4b", 0.2497, 0.2528, 0.5039], ["Al", "4b", 0.3372, 0.2498, 0.1753], ["N", "2a", 0.2086, 0, 0.0022], ["N", "2a", 0.277, 0, 0.6696], ["N", "2a", 0.6919, 0, 0.0059], ["N", "2a", 0.7505, 0, 0.6437], ["N", "4b", 0.0273, 0.2674, 0.1858], ["N", "4b", 0.4389, 0.2528, 0.5055]], "relaxed_in": "r²SCAN", "starting_structure": "an ordered model of a disordered alloy, made by putting other elements into a structure from the Materials Project or the Crystallography Open Database and relaxing it with the learned potential PET-OMat"}, "values": {"binding_energy_from_the_valence_band_top_eV": 71.01, "binding_energy_from_the_valence_band_top_by_site_eV": {"Al1": 71.13, "Al2": 71.03, "Al3": 71.08, "Al4": 70.88, "Al5": 71.03}, "counted_from": "the valence band's top"}, "ground_state": {"method": "r²SCAN", "program": "dft", "energy_above_hull_meV_per_atom": 46, "magnetic_order": "none"}, "notes_on_the_results": {"notes": ["The same calculation in plain r²SCAN gives a mean of 73.13 eV. Part of that difference is the core's own, and alike in all of the element's crystals."]}, "run_times": {"this_property": ["HSE06 single point (16 atoms, 32 k-points): 19 s on 16 vCPUs (AMD EPYC).", "r²SCAN DFPT permittivity and Born charges with their ground state (16 atoms, 63 k-points, further k-points of its own for the field's response): 12 s on 16 vCPUs (AMD EPYC).", "pydefect, image-charge correction: 2 s on 4 vCPUs (AMD EPYC).", "HSE06 ΔSCF core-level binding energy from a ground state and a spin-polarised core-hole run, 5 runs (64 atoms, 8 k-points): 8.2 to 23 min each on 16 vCPUs (AMD EPYC), summing to 73 min.", "r²SCAN single point (16 atoms, 32 k-points): 6 s on 4 vCPUs (AMD EPYC).", "r²SCAN ΔSCF core-level binding energy from a ground state and a spin-polarised core-hole run, 5 runs (64 atoms, 8 k-points): 24 to 52 s each on 16 vCPUs (AMD EPYC), summing to 3.5 min.", "Together these used 20 vCPU-hours."]}}